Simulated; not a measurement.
{"material": "ZrNBr on In₂Se₃-oct", "family": "stacked monolayers of unlike semiconductors", "design": {"first": "In2Se3-oct", "second": "ZrNBr"}, "what": "The band offsets of one monolayer on another. The barrier for an electron is the second sheet's conduction edge less the first's, and for a hole the first's valence edge less the second's. Where a sheet's two faces are of different elements, the one named last faces the other sheet. A polar sheet's free structure may be given either way up. No sheet's stability was tested. Structures are Cartesian, in Å.", "method": "Each free sheet is relaxed in r²SCAN+rVV10 within its structure type, after a rough relaxation in PBEsol. Its band edges against the vacuum are HSE06's, with r²SCAN's shift by spin–orbit coupling. A slightly strained common cell, relaxed in r²SCAN+rVV10, adds the dipole that joining makes. It stands for a twisted or incommensurate stack, on which the spacing and binding depend. The sheets' mixing of states and screening of each other are left out, as are excitons, and an alloy is one ordered cell. All is in VASP, without spin polarisation.", "check_against_measurements": {"summary": "No barrier for electrons was scored against a measurement in this family. Five between dichalcogenides of Mo, W or Pt were missed by 0.07 eV on average (Baranowski 2017, Li 2021, Catanzaro 2023, Zhao 2024, Zhang 2025). The one that was found for another sheet, from MoS₂ into BN, is converted from two measurements for holes that disagree (Xing 2020, Huberich 2026), and the calculation is 1.3 eV under their mean. The barrier for holes failed its check, mostly through doubtful measurements that it missed by up to 2.8 eV, as from WSe₂ into SnS₂ (Zribi 2019). It was 0.4 to 0.5 eV too small into BN from three dichalcogenides (Ulstrup 2019, Sushko 2020, Magorrian 2022), and 0.4 too large from MoSe₂ into PbI₂ (Xiao 2020). From WS₂ into GaS it is 0.97 eV, against 0.58 for stoichiometric GaS and 0.92 for a sulphur-poor film (Lu 2021). The least change below is a guess from those misses. No binding energy was checked.", "properties": {"barrier for electrons": {"bar": "unchecked", "least_change_taken_as_resolved": "0.6 eV"}}, "failed": {"barrier for holes": "an error in a change of 1.12 eV, against a bar of 0.35 and 1.07 for predicting no change, mostly through three doubtful measurements among nine"}}, "caution": "Some of these results are doubtful; see the notes after them.", "first": {"name": "In2Se3-oct", "formula": "In2Se3", "structure_type": "the polar α form, whose octahedral In is nearer the other sheet for oct, and whose tetrahedral In for tet", "edges_against_the_facing_vacuum_eV": {"r2SCAN": {"valence": -6.705, "conduction": -5.499}, "HSE06": {"valence": -6.989, "conduction": -5.432}, "HSE06_with_spin_orbit_shift": {"valence": -6.934, "conduction": -5.43}}, "edges_in_this_cell's_zone": ["Γ", "Γ"], "gap_eV": 1.504, "least_direct_gap_eV": 1.504, "vacuum_rise_from_far_to_facing_side_eV": 1.433, "before_relaxing": {"symbols": ["Se", "In", "Se", "In", "Se"], "cell": [[4.0348, 0.0, 0.0], [-2.0174, 3.494239, 0.0], [0.0, 0.0, 20.217328]], "positions": [[0.0, 0.0, 7.0], [0.0, 2.329493, 8.199109], [0.0, 2.329493, 10.819109], [2.0174, 1.164746, 12.018218], [0.0, 0.0, 13.217328]]}, "relaxed": {"symbols": ["Se", "In", "Se", "In", "Se"], "cell": [[4.032916, 0.0, 0.0], [-2.016458, 3.492607, 0.0], [0.0, 0.0, 20.744168]], "positions": [[0.0, 0.0, 7.0], [-0.0, 2.328405, 8.237844], [-0.0, 2.328405, 10.748834], [2.016458, 1.164202, 12.42927], [0.0, 0.0, 13.744168]]}}, "second": {"name": "ZrNBr", "formula": "ZrNBr", "structure_type": "like β-ZrNCl", "edges_against_the_facing_vacuum_eV": {"r2SCAN": {"valence": -6.582, "conduction": -4.626}, "HSE06": {"valence": -6.989, "conduction": -4.391}, "HSE06_with_spin_orbit_shift": {"valence": -6.968, "conduction": -4.389}}, "edges_in_this_cell's_zone": ["0.15 Å⁻¹ from Γ", "K"], "gap_eV": 2.579, "least_direct_gap_eV": 3.064, "vacuum_rise_from_far_to_facing_side_eV": -0.0, "before_relaxing": {"symbols": ["Br", "Zr", "N", "N", "Zr", "Br"], "cell": [[3.62, 0.0, 0.0], [-1.81, 3.135012, 0.0], [0.0, 0.0, 20.678366]], "positions": [[1.81, 1.045004, 7.0], [0.0, 0.0, 9.039183], [-0.0, 2.090008, 9.489183], [0.0, 0.0, 11.189183], [-0.0, 2.090008, 11.639183], [1.81, 1.045004, 13.678366]]}, "relaxed": {"symbols": ["Br", "Zr", "N", "N", "Zr", "Br"], "cell": [[3.643729, 0.0, 0.0], [-1.821864, 3.155562, 0.0], [0.0, 0.0, 20.557215]], "positions": [[1.821864, 1.051854, 7.0], [0.0, -0.0, 8.977796], [0.0, 2.103708, 9.415787], [0.0, -0.0, 11.141428], [0.0, 2.103708, 11.579419], [1.821864, 1.051854, 13.557215]]}}, "alignment": "type I, with both carriers lowest in In₂Se₃-oct", "barriers_from_first_into_second_eV": {"electron": 0.96, "hole": 0.115}, "stack": {"principal_strains": [[0.0219, 0.0219], [-0.0205, -0.0205]], "spacing_A": 3.542, "rigid_binding_meV_per_A2": 12.67, "rise_of_second_sheet_by_the_dipole_eV": -0.081, "before_relaxing": {"symbols": ["Se", "In", "Se", "In", "Se", "Se", "In", "Se", "In", "Se", "Se", "In", "Se", "In", "Se", "Br", "Zr", "N", "N", "Zr", "Br", "Br", "Zr", "N", "N", "Zr", "Br", "Br", "Zr", "N", "N", "Zr", "Br", "Br", "Zr", "N", "N", "Zr", "Br"], "cell": [[7.137936, 0.0, 0.0], [3.568968, 6.181635, 0.0], [0.0, 0.0, 30.613383]], "positions": [[0.0, 0.0, 7.0], [2.379312, 0.0, 8.237844], [2.379312, 0.0, 10.748834], [4.758623, 4.12109, 12.42927], [0.0, 0.0, 13.744168], [3.568968, 2.060545, 7.0], [5.94828, 2.060545, 8.237844], [5.94828, 2.060545, 10.748834], [4.758624, 0.0, 12.42927], [3.568968, 2.060545, 13.744168], [7.137936, 4.12109, 7.0], [2.379312, 4.12109, 8.237844], [2.379312, 4.12109, 10.748834], [1.189656, 2.060545, 12.42927], [7.137936, 4.12109, 13.744168], [2.094484, 1.200273, 23.613383], [2.094484, 3.260817, 21.635587], [3.878968, 2.230545, 21.197596], [2.094484, 3.260817, 19.471955], [3.878968, 2.230545, 19.033964], [2.094484, 1.200273, 17.056168], [5.663452, 1.200273, 23.613383], [5.663452, 3.260817, 21.635587], [7.447936, 2.230545, 21.197596], [5.663452, 3.260817, 19.471955], [7.447936, 2.230545, 19.033964], [5.663452, 1.200273, 17.056168], [3.878968, 4.29109, 23.613383], [0.31, 0.17, 21.635587], [5.663452, 5.321363, 21.197596], [0.31, 0.17, 19.471955], [5.663452, 5.321363, 19.033964], [3.878968, 4.29109, 17.056168], [7.447936, 4.29109, 23.613383], [3.878968, 0.17, 21.635587], [9.23242, 5.321363, 21.197596], [3.878968, 0.17, 19.471955], [9.23242, 5.321363, 19.033964], [7.447936, 4.29109, 17.056168]]}, "relaxed": {"symbols": ["Se", "In", "Se", "In", "Se", "Se", "In", "Se", "In", "Se", "Se", "In", "Se", "In", "Se", "Br", "Zr", "N", "N", "Zr", "Br", "Br", "Zr", "N", "N", "Zr", "Br", "Br", "Zr", "N", "N", "Zr", "Br", "Br", "Zr", "N", "N", "Zr", "Br"], "cell": [[7.137936, 0.0, 0.0], [3.568968, 6.181635, 0.0], [0.0, 0.0, 30.874333]], "positions": [[7.6e-05, -0.000419, 7.002481], [2.38086, 0.000728, 8.195028], [2.381447, 0.000779, 10.715616], [4.753353, 4.121685, 12.377283], [0.000906, 5.3e-05, 13.664414], [3.568795, 2.060587, 7.0], [5.94696, 2.061033, 8.194751], [5.946789, 2.061168, 10.714736], [4.761362, 0.00352, 12.378688], [3.570813, 2.061751, 13.666818], [7.137932, 4.121015, 7.001536], [2.379107, 4.119421, 8.195152], [2.378719, 4.119036, 10.716075], [1.191759, 2.055909, 12.378268], [7.134345, 4.119047, 13.642807], [2.095292, 1.200489, 23.874275], [2.096482, 3.260813, 21.869206], [3.88012, 2.231047, 21.408859], [2.095746, 3.259966, 19.665393], [3.87831, 2.230565, 19.19777], [2.089514, 1.198139, 17.193939], [5.664513, 1.200406, 23.874276], [5.664374, 3.260874, 21.869253], [7.448845, 2.230703, 21.408543], [5.661747, 3.26039, 19.66515], [7.447246, 2.230338, 19.201442], [5.660213, 1.202389, 17.191945], [3.879914, 4.291555, 23.874274], [0.311096, 0.170213, 21.868909], [5.664227, 5.32185, 21.408487], [0.308764, 0.16983, 19.664203], [5.662674, 5.321011, 19.201392], [3.878955, 4.288386, 17.191831], [7.448754, 4.291309, 23.874333], [3.88031, 0.17118, 21.869254], [9.232798, 5.32154, 21.408633], [3.878293, 0.172246, 19.665421], [9.231412, 5.320801, 19.20139], [7.450738, 4.293174, 17.220712]]}}, "notes_on_the_results": {"warnings": ["One barrier is too near zero for this method to settle the type of alignment."]}, "run_times": ["r²SCAN+rVV10 relaxation of a free sheet in VASP, on 8×8 k-points (5 atoms): 721 s on 16 vCPUs (AMD EPYC).", "r²SCAN and HSE06 bands of a free sheet in VASP, on 12×12 k-points (5 atoms): 525 s on 16 vCPUs (Intel Xeon).", "r²SCAN bands of a free sheet with spin–orbit coupling in VASP, on 24×24 k-points (5 atoms): 746 s on 16 vCPUs (AMD EPYC).", "r²SCAN+rVV10 relaxation of a free sheet in VASP, on 9×9 k-points (6 atoms): 498 s on 16 vCPUs (Intel Xeon).", "r²SCAN and HSE06 bands of a free sheet in VASP, on 18×18 k-points (6 atoms): 741 s on 16 vCPUs (Intel Xeon).", "r²SCAN bands of a free sheet with spin–orbit coupling in VASP, on 36×36 k-points (6 atoms): 809 s on 16 vCPUs (AMD EPYC).", "r²SCAN+rVV10 search for the stack's spacing in VASP, on 3×3 k-points (39 atoms): 1,565 s on 16 vCPUs (AMD EPYC).", "r²SCAN+rVV10 relaxation of the stack in VASP, on 3×3 k-points (39 atoms): 1,668 s on 16 vCPUs (AMD EPYC).", "r²SCAN+rVV10 energy and dipole of the stack in VASP, on 3×3 k-points (39 atoms): 611 s on 16 vCPUs (AMD EPYC).", "r²SCAN+rVV10 energy and dipole of the stack's lower sheet in VASP, on 3×3 k-points (15 atoms): 222 s on 16 vCPUs (AMD EPYC).", "r²SCAN+rVV10 energy and dipole of the stack's upper sheet in VASP, on 3×3 k-points (24 atoms): 323 s on 16 vCPUs (AMD EPYC)."]}